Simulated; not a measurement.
{"formula": "ZrFe2", "space_group": "P6_3/mmc", "property": "optical response and colour of a metal", "method": {"name": "r²SCAN", "program": "dft", "known_error": "In our tests on 21 metals, its reflectance near 633 nm missed the measured one by 4 percentage points in the median, but by 19 to 28 in copper, TiN and AuAl₂, and in an earlier test by 38 in VN."}, "notes": ["The spectrum is that of independent particles, without local fields or spin–orbit coupling. The free electrons' damping isn't calculated, but taken as 0.1 eV. The transitions between bands are smeared by 0.1 eV, and their lifetimes, which would smooth peaks and dips, are left out.", "A reflectance is a flat surface's at normal incidence, and the colour is that of its mirror reflection in daylight. They and ε are means over polarisations. The film is free-standing and has that mean ε, and the sunlight is AM1.5G. The sphere is far smaller than the wavelength, and a value for a range is a mean over photon energy.", "These are the figures of the magnetic order that is given, and can change much with that order. The plasma energy and colour can be far off if the moments are false.", "The lowest plasmon is taken as the first energy at which ε₁ rises through zero with an ε₂ under 2, or under 5 if that zero is sharp. The strongest peak of energy loss can lie far higher. Over 8 eV ε₁ often grazes zero, so the plasmon can be many eV wide, and another zero could have counted. Its energy hasn't been tested against measurement.", "The remaining notes are on the crystal's structure and ground state.", "A crystal with this formula and space group has been made, but this one began from another, predicted structure, and needn't have the same arrangement of atoms.", "r²SCAN can give a metal moments that are too large, or that the real one lacks, and can choose the wrong order."], "structure": {"cell": {"a": 5.036, "c": 8.194}, "sites": [["Zr", "4f", "1/3", "2/3", 0.061], ["Fe", "2a", 0, 0, 0], ["Fe", "6h", 0.8329, 0.6658, 0.25]], "relaxed_in": "r²SCAN", "starting_structure": "a calculated one from the Alexandria database"}, "values": {"unscreened_plasma_energy_of_free_electrons_eV": 3.18, "least_unscreened_plasma_energy_over_polarisations_eV": 2.92, "polarisation_of_plasmon_and_onset": "along c", "lowest_plasmon_eV": 9.44, "interband_onset_eV": null, "reflectance_percent": {"450 nm": 53, "550 nm": 61, "633 nm": 60, "650 nm": 60}, "permittivity_at_633_nm": {"ε1": 1.1, "ε2": 31}, "interband_ε2": {"0.5 eV": 40, "0.75 eV": 45, "1 eV": 36, "1.25 eV": 35, "1.5 eV": 35, "2 eV": 31, "3 eV": 17, "5 eV": 10}, "colour_CIELAB": {"L*": 82, "a*": -2, "b*": 6, "C*": 6}, "sunlight_absorbed_by_an_opaque_piece_percent": 41, "daylight_through_a_10_nm_film_percent": 16, "width_of_hyperbolic_range_eV": 0.0, "absorption_of_a_small_sphere_in_water_um2_per_um3": {"400 to 700 nm": 13, "700 to 1350 nm": 3.6}, "mean_interband_ε2_from_800_to_2500_nm": 39}, "ground_state": {"method": "r²SCAN", "program": "dft", "energy_above_hull_meV_per_atom": 0, "magnetic_order": "ferrimagnetic"}, "notes_on_the_results": {"notes": ["The free electrons' plasma energy is 3.18 eV (2.9 across c and 3.6 along c). The plasmon is given for light polarised along c, where the crystal conducts best. That polarisation's ε₁ first rises through zero at 0.49 eV, but with an ε₂ of 36 that is too damped to count as a plasmon. The lowest zero that is sharp, or has little loss, is the plasmon at 9.44 eV.", "Up to 8 eV, the mean ε₂ of the transitions between bands has a local peak of 45 at 0.8 eV. For light polarised along c, the ε₂ of the transitions between bands is already over 1 at 0.3 eV, the lowest energy that is looked at, so no onset is given. A clear window, in which it stays under 1 just above the plasmon, is looked for only where the plasmon lies under 5 eV.", "At 633 nm, by axis, ε is −0.96 + 31i across c and 5.3 + 32i along c. Depending on the polarisation, it reflects 61% across c and 59% along c, a contrast of 3 points by the unrounded values.", "The absorption of a small sphere of it in water has no strong, clear peak between 0.5 and 5 eV, but rises to 53 μm² per μm³ by 5 eV. The sphere's plasmon needs ε₁ near −3.5 and a small ε₂.", "From 1.92 eV to 2.12 eV, ε₁ is negative for one polarisation and positive for another, and that is the widest of several such stretches. But to count as hyperbolic it has to be larger in size than ε₂ in both, and no such range is 0.05 eV wide. Within that stretch it comes nearest at 2.05 eV, where ε is −2.7 + 29i across c and 3.2 + 33i along c."]}, "run_times": {"this_property": ["r²SCAN single point with independent-particle optics (12 atoms, 600 k-points, 213 bands, k·p interpolation between the k-points, spin-polarised): 2.6 min on 16 vCPUs (Intel Xeon)."]}}